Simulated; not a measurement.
{"subject": "Segregation of N to the coincidence interface of Rh(111) with O-terminated α-quartz SiO2(0001)", "series": ["Guests at the coincidence interface of Rh(111) with O-terminated α-quartz SiO2(0001), in which the guest changes", "N at the interfaces of Rh (fcc), in which the other material or the faces that meet changes"], "method": "Plane-wave PAW r²SCAN, at a cutoff of 540 eV, with no spin–orbit coupling, zero-point energy or entropy. The periodic cell has 160 sites and one guest for every 0.81 nm² of the interface, 9.7 Å from its images. Its size is fixed, and its second interface, whose atoms are held, is 14.8 Å away across the Rh. The learned potential PET-MAD proposed forms at the interface from 100 starts. r²SCAN relaxed 7 of those forms, mostly the likeliest to be lowest. The perfect crystal, in a cell of 108 sites, was searched likewise. The starts had the guest both on sites and in holes, and an atom that it replaces goes to the perfect crystal. One of the forms at the interface came instead from our search for this guest's hops. A guest beside a vacancy wasn't tried, and a large one may lie lower there. Nor was it tried on the sites of the SiO2 or inside that, where it may lie lower. Relaxations ran to 0.015 eV/Å, looser than the program's default, on 6 k-points with a Gaussian smearing of 0.25 eV. Each energy is a single point on 28 k-points, at a smearing of 0.15 eV, with a search for lower electronic states, extrapolated to no smearing. In those the program solves a few k-points and interpolates to the rest, which isn't its default, and the search's trials take a coarser mesh. The other cells' meshes are about as dense. The other methods are such single points on r²SCAN's lowest structures, scaled to their own volume of Rh: PBEsol (510 eV, lengths × 0.9943) and RPBE (510 eV, lengths × 1.0142). Neighbours are an element's atoms up to 1.25 times as far as its nearest. A segregation energy is a form's energy less that of the guest's lowest form in the perfect crystal, so a negative one means that the interface binds it. Whether the guest would dissolve or precipitate isn't tested.", "known_errors": "In our tests on 6 cases at interfaces, twice the area moved the lowest segregation energy by 0.04 eV on average (8% of the mean size, and at most 0.11 eV), and the change in the work of separation by 0.07 eV on average (8% of the mean size, and at most 0.18 eV). Harder searches on other potentials found a form over 0.05 eV lower, in the bulk or at the interface, in none of 20 random cases, and on the faces in 4 of 20. None of those tests had a compound wire or SiO2. ", "lab_check": "Too few measurements could be compared to pass or fail our segregation energies at interfaces. Against the only one, a loosely measured enthalpy at Al's interface with Al₂O₃, r²SCAN bound the guest too weakly, by 57% of the measured size.", "clean_interface": {"method": "r²SCAN", "surface_cells_of_wire_and_partner": [13, 4], "angle_between_their_shortest_lattice_vectors_deg": 13.9, "wire_strain_percent": 0, "partner_principal_strains_percent": [-1.5, -1.5], "wire_thickness_A": 14.8, "partner_thickness_A": 11.1, "wire_atoms_in_a_full_layer": 13, "wire_atoms_added_at_the_interface": 1, "wires_outer_layers": [{"atoms": 1, "spacing_from_the_partners_first_layer_A": -0.61}, {"atoms": 13, "spacing_from_the_partners_first_layer_A": 1.71}], "pairs_across_the_interface": {"Rh-O": {"shortest_A": 1.97, "within_2.5_A": {"pairs_per_nm2": 20.9, "mean_A": 2.13}}, "Rh-Si": {"shortest_A": 2.73, "within_3.04_A": {"pairs_per_nm2": 3.7, "mean_A": 2.9}}}, "parted_face": "The faces keep the interface's own arrangement or number of atoms, so they aren't both perfect.", "work_of_adhesion_against_a_perfect_face_J_m2": 3.69, "work_of_parting_one_layer_within_the_wire_J_m2": 4.72, "bonds_that_the_partners_bare_face_formed_A": {"O-O": [1.61, 1.61, 1.61, 1.61]}, "found_by": "learned potentials' searches over translations and the number of the wire's atoms, with the lowest forms relaxed in r²SCAN. The orientation and termination were chosen, and the interface was kept sharp."}, "doubts": ["Some of these results are doubtful; see the notes after them."], "in_the_perfect_crystal": [{"form": "interstitial", "r²SCAN": {"nearest_site_of_the_clean_cell_A": 1.9, "guest_to_neighbours_A": {"Rh": [2.0, 2.0, 2.0, 2.0, 2.0, 2.0]}, "guest_Voronoi_volume_A3": 8.0, "largest_move_of_the_host_A": 0.1, "guest_Bader_charge_e": -0.91}}, {"form": "interstitial", "r²SCAN": {"nearest_site_of_the_clean_cell_A": 1.64, "guest_to_neighbours_A": {"Rh": [1.86, 1.86, 1.86, 1.86]}, "guest_Voronoi_volume_A3": 9.7, "largest_move_of_the_host_A": 0.22, "guest_Bader_charge_e": -0.8, "above_the_lowest_eV": 0.11}}], "at_the_interface": [{"form": "interstitial, 1.1 Å from the plane", "such_places_per_nm2": 1.23, "r²SCAN": {"nearest_site_of_the_clean_cell_A": 1.09, "guest_to_neighbours_A": {"Rh": [1.86, 1.9, 1.91, 1.98]}, "guest_Voronoi_volume_A3": 10.4, "largest_move_of_the_host_A": 1.11, "guest_Bader_charge_e": -0.79, "segregation_energy_eV": -1.1}}, {"form": "interstitial, on the plane", "such_places_per_nm2": 1.23, "r²SCAN": {"nearest_site_of_the_clean_cell_A": 1.78, "guest_to_neighbours_A": {"Rh": [1.86, 1.88, 1.89]}, "guest_Voronoi_volume_A3": 12.7, "largest_move_of_the_host_A": 0.22, "guest_Bader_charge_e": -0.65, "segregation_energy_eV": -0.96}}, {"form": "interstitial, on the plane", "such_places_per_nm2": 1.23, "r²SCAN": {"nearest_site_of_the_clean_cell_A": 1.59, "guest_to_neighbours_A": {"Rh": [1.8, 1.88, 1.89]}, "guest_Voronoi_volume_A3": 11.6, "largest_move_of_the_host_A": 0.9, "guest_Bader_charge_e": -0.65, "segregation_energy_eV": -0.87}}, {"form": "interstitial, on the plane", "such_places_per_nm2": 1.23, "r²SCAN": {"nearest_site_of_the_clean_cell_A": 1.74, "guest_to_neighbours_A": {"Rh": [1.91, 1.92, 1.93, 1.97]}, "guest_Voronoi_volume_A3": 10.3, "largest_move_of_the_host_A": 0.31, "guest_Bader_charge_e": -0.75, "segregation_energy_eV": -0.81}}, {"form": "interstitial, on the plane", "such_places_per_nm2": 1.23, "r²SCAN": {"nearest_site_of_the_clean_cell_A": 1.68, "guest_to_neighbours_A": {"Rh": [1.8, 1.88, 1.96]}, "guest_Voronoi_volume_A3": 11.4, "largest_move_of_the_host_A": 0.84, "guest_Bader_charge_e": -0.65, "segregation_energy_eV": -0.7}}, {"form": "interstitial, 1.6 Å from the plane", "such_places_per_nm2": 1.23, "r²SCAN": {"nearest_site_of_the_clean_cell_A": 1.52, "guest_to_neighbours_A": {"Rh": [1.88, 1.99, 2.0, 2.03, 2.03]}, "guest_Voronoi_volume_A3": 8.8, "largest_move_of_the_host_A": 0.42, "guest_Bader_charge_e": -0.87, "segregation_energy_eV": -0.46}}], "lowest_form": {"segregation_energy_eV": {"r²SCAN": -1.1}, "agreement": "In r²SCAN the interface binds the guest."}, "cohesion": {"method": "The cell is parted between its two materials by 13 Å of vacuum, with a dipole correction, and relaxed. The change in the work of separation is the guest's energy on the faces less that in its lowest form at the interface (Rice and Wang's measure), so a positive one strengthens it and a negative one embrittles it. This is ideal brittle parting, with no plasticity, and it matters only as far as the guest gathers there. r²SCAN relaxed 6 of the potential's forms on the faces. Places that would also send a loosely bound Rh atom of the face to the perfect crystal aren't counted. The two materials stay joined at the cell's second interface.", "lab_check": "This sort missed its lab check, of the sign of a guest's effect on adhesion. With the guest in the lowest form that counted on either face, r²SCAN (in some cases r²SCAN+rVV10) had the right sign in 12 of 13 cases where it lowers a measured adhesion, and in 6 of 11 where it raises one (3 of 11 before we found values on oxides' faces unsound, and stopped counting them). With the guest kept on the wire's face those were 9 of 13 and 9 of 11. Most of the measurements are loose, and a bare face can be far more reactive than a real one.", "doubts": ["The bare oxygen-rich face is far more reactive than a real one, and the lowest way of pairing its oxygens wasn't searched for.", "Some of these results are doubtful; see the notes after them."], "with_the_guest_on_the_face_of_the_wire": {"form": "added, 0.8 Å beneath the outermost plane of the face of Rh, which is only of adatoms, though open to the vacuum", "r²SCAN": {"guest_to_neighbours_A": {"Rh": [1.88, 1.88, 1.89]}, "largest_move_of_the_host_A": 0.11, "guest_Bader_charge_e": -0.73, "change_in_work_function_eV": 0.08, "segregation_energy_eV": -2.21}, "change_in_work_of_separation_eV_per_guest": {"r²SCAN": -1.11}, "at_this_coverage": {"r²SCAN": {"J_m2": -0.22, "percent_of_the_clean_work": -5.5}}, "agreement": "In r²SCAN it lowers the work of this parting, which may not be the easiest."}, "with_the_guest_on_the_face_of_the_other_material": "No value is given. That parting may be the easier one.", "notes_on_the_results": {"doubts": ["In r²SCAN, on the faces, the cell without the guest is magnetic, which may be an artefact.", "So its faces are metastable, and the value of a guest that disturbs them is unsure by up to about 3.2 eV.", "The clean cell has one extra Rh atom in a pocket of the oxide, which the cut leaves as a loosely bound adatom. "]}}, "structure": {"about": "The lowest form at the interface, relaxed in r²SCAN, in Å, from the guest outwards. The interface is normal to z.", "cell": [[9.406, 2.327, 0.0], [-6.718, 6.982, 0.0], [1.248, 0.172, 25.909]], "atoms": "N 0.00 0.00 0.00; Rh -1.44 -0.31 1.13; Rh 0.29 1.87 0.18; Rh 1.80 -0.65 0.13; Rh 0.30 0.20 -1.95; O -0.17 -0.66 2.79; Rh 0.43 -2.90 0.08; Rh -2.35 1.85 0.06; Rh -2.34 0.23 -2.01; Rh -0.97 -2.12 -2.05; Rh 1.90 -0.43 2.60; O 2.13 1.47 2.14; Rh 1.74 -2.16 -2.01; Rh -0.99 2.58 -2.04; Rh -2.21 -2.72 0.19; Rh 3.01 1.81 0.19; O -0.56 -3.14 1.84; Rh 3.08 0.23 -2.03; Rh 1.71 2.57 -2.04; Rh -3.75 -0.51 0.16; Si -0.12 -2.27 3.12; O 0.57 3.42 1.72; O -3.25 -0.40 2.17; Si 1.20 2.55 2.95; Rh 3.10 -2.86 0.19; O 0.06 1.85 3.85; Rh 0.40 -1.32 -4.17; Rh -0.96 1.00 -4.18; Rh 4.40 -0.46 0.22; O 1.51 -2.33 3.50; Rh 1.75 4.15 0.10; O 3.91 -0.37 2.30; Rh -3.64 -2.10 -1.93; Rh 1.74 1.00 -4.17; O -2.54 1.70 3.61; Rh -3.69 2.54 -2.04; Si -3.82 0.90 3.01; Rh -2.30 -1.32 -4.18; Si -1.33 1.60 4.66; Rh 4.43 -2.08 -1.98; O -0.93 -2.79 4.40; Rh -5.00 1.80 0.16; Rh 0.38 3.32 -4.19; Rh 3.08 -1.32 -4.20; Rh -5.03 0.20 -1.97; O -4.73 1.88 2.12; O 2.18 3.38 3.91; O -1.42 0.18 5.44; Rh -3.65 1.00 -4.21; Rh -0.95 -3.65 -4.24; O 4.56 -2.89 1.93; Si 4.66 -1.65 2.98; Rh 1.73 -3.65 -4.22; Rh -2.31 3.34 -4.20; Si 2.42 -2.29 4.90; O 2.80 1.25 5.33; Rh 4.43 1.00 -4.18; O 3.92 -2.05 4.38; Si -2.46 -3.17 4.79; O 1.94 -1.10 5.88; O -4.68 0.34 4.26; Rh 5.73 -2.73 0.21; Rh -0.95 -0.56 -6.38; Si 3.28 2.74 4.93; O -1.44 2.74 5.78; Rh 0.40 1.77 -6.38; Rh 1.74 -0.56 -6.39; O -3.03 -1.91 5.62; Si -2.33 -0.70 6.45; Si 2.39 0.31 6.58; Rh -2.29 1.77 -6.39; Rh 0.39 -2.89 -6.40; O 2.21 -3.71 5.58; Rh -6.36 2.53 -2.02; O 6.15 -1.18 3.42; Rh 5.76 -1.32 -4.16; Rh 3.08 1.77 -6.39; Rh -3.63 -0.56 -6.38; Rh -2.30 -2.89 -6.39; O 1.17 0.96 7.42; Rh 7.08 -2.09 -1.99; Rh -0.95 4.09 -6.39; Rh 3.09 -2.88 -6.40; Rh -6.34 1.00 -4.20; Si -0.78 3.92 6.65; Rh 4.43 -0.55 -6.38; O -1.37 -1.24 7.63; O 0.16 -3.26 7.16; O -3.52 0.12 7.17; Rh -4.97 1.76 -6.38; O 3.65 0.10 7.57; O 0.16 3.35 7.82; Rh 0.41 0.20 -8.56; Si -0.41 -2.32 8.33; Si 0.97 2.16 8.51; O -6.12 1.32 6.26; Rh -2.28 0.20 -8.59; Rh -0.95 -2.11 -8.62; O 4.74 -2.23 7.31; Rh -0.94 2.53 -8.59; Rh 1.73 -2.13 -8.58; Si -5.42 2.67 6.78; Rh 1.75 2.52 -8.58; Rh 3.08 0.19 -8.59; O 6.89 -2.14 5.73; O 0.80 -1.58 9.08; Si -3.70 1.04 8.49; O -2.22 1.36 9.03; O -4.48 2.39 8.05; Si 4.37 -1.10 8.39; Rh -3.63 -2.13 -8.56; Rh -3.63 2.53 -8.58; O 2.41 2.68 8.97; Rh 4.43 -2.12 -8.58; Rh -4.98 0.19 -8.60; O 0.17 1.69 9.84; O -1.20 -3.24 9.37; Rh -7.67 1.77 -6.40; O 3.36 -1.69 9.49; Si 1.94 -1.74 10.21; Si -1.33 1.41 10.36; O -4.54 0.39 9.71; O 5.67 -0.59 9.19; Rh -0.91 0.98 -10.80; Rh 0.37 -1.35 -10.80; Rh 1.75 0.97 -10.73; Rh -6.31 2.53 -8.59; Rh -2.27 -1.34 -10.79; Si 3.34 2.90 10.27; O -1.21 0.02 11.24; Rh 0.40 3.31 -10.81; Rh 3.08 -1.35 -10.82; Rh 7.12 -2.13 -8.59; Rh -3.62 0.96 -10.74; O 1.77 -0.47 11.24; Rh -0.97 -3.67 -10.80; Rh -2.26 3.32 -10.74; Rh 1.74 -3.67 -10.74; O 1.89 -3.08 11.10; O -2.05 2.47 11.40; O 3.14 1.71 11.37; Rh -4.96 -1.33 -10.80; O -2.49 -2.31 11.47; Rh 5.78 -1.35 -10.73; Si 6.84 -1.06 10.22; Rh -6.30 0.99 -10.81; Rh 0.32 -0.44 12.71; O -6.42 1.93 11.03; O 6.68 -2.51 10.90; Rh 0.46 1.73 -12.94; Rh 1.73 -0.66 -12.93; Rh -2.23 1.80 -12.82; Rh 0.40 -2.99 -12.89; Rh 3.11 1.71 -12.92; Rh -3.63 -0.55 -12.94; Rh -2.32 -2.94 -12.92; Rh 0.30 4.25 12.89; Rh 3.12 -2.91 -12.91; Rh 4.39 -0.59 -12.90; Rh -4.92 1.73 -12.92; Rh -7.67 1.75 -12.93"}, "notes_on_the_results": {"doubts": ["In PBEsol and RPBE, at the interface, there's no value. Another form or spin state lies over 0.05 eV below r²SCAN's lowest there, in those methods."]}, "run_times": ["relaxations with the learned potential PET-MAD, which propose the guest's sites, 4 runs (108 to 160 atoms): 52 to 816 s each on 16 vCPUs (AMD EPYC, Intel Xeon).", "r²SCAN relaxation, 4 runs (108 to 109 atoms): 141 to 207 s each on 8 vCPUs (AMD EPYC).", "r²SCAN single point, with a search for lower electronic states, in the DFT code, 6 runs (108 to 161 atoms): 39 to 156 s each on one H100.", "r²SCAN single point, with a search for lower electronic states, in the DFT code, 2 runs (109 to 160 atoms): 48 to 61 s each on one H200.", "PBEsol stresses of the perfect crystal, for its lattice, in the DFT code (1 atoms): 6 s on 16 vCPUs (AMD EPYC).", "PBEsol single point, with a search for lower electronic states, in the DFT code, 4 runs (108 to 160 atoms): 26 to 40 s each on one H200.", "RPBE stresses of the perfect crystal, for its lattice, in the DFT code (1 atoms): 5 s on 16 vCPUs (AMD EPYC).", "RPBE single point, with a search for lower electronic states, in the DFT code (109 atoms): 31 s on one H200.", "RPBE single point, with a search for lower electronic states, in the DFT code, 5 runs (108 to 161 atoms): 22 to 65 s each on one H100.", "r²SCAN relaxation, 8 runs (160 to 161 atoms): 19 to 94 s each on one H100.", "r²SCAN relaxation, 9 runs (160 to 161 atoms): 341 to 733 s each on 16 vCPUs (AMD EPYC).", "r²SCAN single point, with a search for lower electronic states, in the DFT code, 5 runs (161 atoms): 1,347 to 1,794 s each on 16 vCPUs (AMD EPYC).", "PBEsol single point, with a search for lower electronic states, in the DFT code, 3 runs (161 atoms): 26 to 41 s each on one H100.", "r²SCAN relaxation (160 atoms): 48 s on one H200.", "r²SCAN relaxation, in which at least one calculation stopped for want of memory: 681 s on 16 vCPUs (AMD EPYC).", "r²SCAN relaxation, 5 runs (159 to 161 atoms): 1,663 to 4,257 s each on 32 vCPUs (AMD EPYC, Intel Xeon).", "r²SCAN single point, with a search for lower electronic states, in the DFT code (161 atoms): 2,762 s on 32 vCPUs (AMD EPYC 9755).", "RPBE single point, with a search for lower electronic states, in the DFT code (161 atoms): 2,295 s on 32 vCPUs (AMD EPYC 9755)."]}